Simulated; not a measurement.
{"formula": "CsBa2Ni2H11", "space_group": "I4/mmm", "property": "band gap", "method": {"name": "HSE06, without phonons or spin–orbit coupling, but for the values that name the coupling", "program": "dft", "known_error": "In our tests on eight compounds of Cr, Fe, Co or Ni without moments, HSE06's gap was always wider than the measured one, by 0.5 to 2.3 eV, about as much as it lay above plain r²SCAN's."}, "notes": ["Coordinates of k are in the reciprocal axes of the conventional cell."], "structure": {"cell": {"a": 5.717, "c": 13.618}, "sites": [["Cs", "2a", 0, 0, 0], ["Ba", "4d", 0, 0.5, 0.25], ["Ni", "4e", 0, 0, 0.377], ["H", "2b", 0, 0, 0.5], ["H", "4e", 0, 0, 0.2506], ["H", "16m", 0.1875, 0.1875, 0.3826]], "relaxed_in": "r²SCAN", "starting_structure": "a calculated one, made by putting other elements into a structure from the Materials Project or the Crystallography Open Database and relaxing it with the learned potential PET-OMat"}, "values": {"band_gap_eV": 1.11, "gap_type": "direct", "valence_top_at": "zone-boundary point k = (0.5, 0.5, 0)", "conduction_bottom_at": "zone-boundary point k = (0.5, 0.5, 0)", "least_direct_gap_eV": 1.11, "band_gap_with_spin_orbit_eV": 1.11}, "ground_state": {"method": "r²SCAN", "program": "dft", "energy_above_hull_meV_per_atom": 22, "band_gap_eV": 0.49, "magnetic_order": "none"}, "notes_on_the_results": {"notes": ["Spin–orbit coupling doesn't change the gap in r²SCAN on this structure, and so is taken not to change HSE06's."]}, "run_times": {"this_property": ["HSE06 single point with band energies (16 atoms, 75 k-points, bands at 5 k-points): 19 s on 16 vCPUs (Intel Xeon).", "r²SCAN+SOC single point with band energies (16 atoms, 75 k-points, with a search for the band edges over many further k-points): 11 s on 16 vCPUs (AMD EPYC).", "Together these used 8.0 vCPU-minutes.", "Of these, the runs added for a study of the band edges with spin–orbit coupling (methods run: r²SCAN+SOC) used 2.9 vCPU-minutes.", "A calculation may also rest on runs that weren't added for it."]}}